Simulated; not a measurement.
{"formula": "PdIn2", "space_group": "Fm-3m", "property": "Bader charges", "method": {"name": "r²SCAN, with Bader's analysis of the density", "program": "our DFT code", "known_error": "In our tests on over 100 crystals, our DFT code's and VASP's mean charges of an element differed by 0.01 e in the median, and by about 0.3 e at most, in perchlorates, where our DFT code's match a calculation with all the electrons."}, "notes": ["A Bader charge is not an oxidation state: in a salt it's usually smaller, and in an alloy it also counts how the atoms share the space.", "Our own script averages the atoms' charges, and gives any maximum of the density on a bond between two like atoms of a non-metal or metalloid to those atoms.", "Electrons between the atoms, as in an electride, count as an atom's unless the density has a maximum there."], "caution": "The crystal's structure or ground state is in some doubt; see the notes after the results.", "structure": {"cell": {"a": 6.394}, "sites": [["Pd", "4a", 0, 0, 0], ["In", "8c", 0.25, 0.25, 0.25]], "relaxed_in": "r²SCAN", "starting_structure": "a calculated one, made by putting other elements into a structure from the Materials Project or the Crystallography Open Database and relaxing it with the learned potential PET-OMat"}, "values": {"mean_charges_e": {"Pd": -0.93, "In": 0.46}, "mean_basin_volumes_Å3": {"Pd": 22.1, "In": 21.6}}, "ground_state": {"method": "r²SCAN", "program": "our DFT code", "energy_above_hull_meV_per_atom": 9, "magnetic_order": "none"}, "notes_on_the_results": {"notes": ["The remaining notes are on the crystal's structure and ground state.", "Learned potentials relaxed some other structures of this formula and put them higher, and DFT didn't calculate them, so one may still be lower."]}, "run_times": {"this_property": ["Our DFT code, r²SCAN single point with Bader charges (3 atoms, 15×15×15 k-mesh): 7 s on 4 vCPUs (AMD EPYC)."]}}